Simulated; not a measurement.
{"formula": "Ca4PtBi", "space_group": "C2/c", "property": "relaxed structure and formation energy", "method": {"name": "r²SCAN", "program": "dft", "known_error": "On alloys and other crystals with few anions or none in our tests, it missed measured formation enthalpies by 0.05 eV per atom and volumes by 1.5% on average. Its competing phases and elements may have used any of our builds. Put on one zero, their energies agreed within 0.13 meV per atom in nine of ten, but about one magnetic run in fifty ended in another state."}, "notes": ["A learned potential took the relaxation's first steps, and DFT finished it. No distortion of lower symmetry was looked for, except any that an order of spins or orbitals brings, so the crystal may be unstable against one.", "The hull is built from a list of measured and predicted phases of these elements, in the same method. Most of those were relaxed by a learned potential and then loosely by DFT, which in a few left the potential's cell as it was.", "In our tests the cohesive energies of 22 transition metals missed by 0.4 eV per atom on average, and a compound carries its elements' errors in proportion.", "Without spin–orbit coupling, which lowers free atoms of Tl, Pb, Bi and Po, the cohesive energy is too high.", "The states at the Fermi level are averaged over about 0.1 eV.", "A label such as Ca1 counts that element's sites, in the structure's order.", "The formation energy is relative to fcc Ca, fcc Pt and rhombohedral Bi.", "Our list of phases has no other structure of this formula, so none was compared."], "values": {"formation_energy_eV_per_atom": -0.787, "energy_above_hull_meV_per_atom": 104, "cohesive_energy_eV_per_atom": 3.5, "band_gap_eV": 0.0, "states_at_fermi_level_per_eV_per_atom": 0.6, "unenhanced_sommerfeld_coefficient_mJ_per_K2_per_mol_of_atoms": 1.42, "density_g_per_cm3": 4.91, "volume_Å3_per_atom": 31.81, "magnetic_order": "none", "formation_energy_with_spin_orbit_eV_per_atom": -0.764, "band_gap_with_spin_orbit_eV": 0.0, "states_at_fermi_level_with_spin_orbit_per_eV_per_atom": 0.6, "dimensions_of_bonding": 3, "is_polar": false, "nearest_neighbours_Å": {"Ca–Pt": 2.95, "Ca–Bi": 3.31}, "neighbours": {"Ca1": "2 Pt at 3.01 and 3.04 Å, 2 Bi at 3.32 and 3.33 Å and 8 Ca at 3.48 to 4.02 Å", "Ca2": "2 Pt at 2.95 and 3.00 Å (68° apart), 2 Bi at 3.31 and 3.36 Å and 8 Ca at 3.48 to 3.96 Å", "Pt": "8 Ca at 2.95 to 3.04 Å and 2 Pt at 3.32 Å", "Bi": "8 Ca at 3.31 to 3.36 Å"}, "lowest_mixture_of_other_formulas": [{"formula": "Ca7Pt3", "space_group": "Pnma", "share_of_atoms": 0.556, "formation_energy_eV_per_atom": -0.769, "structure_is_by_analogy": true}, {"formula": "Ca5Bi3", "space_group": "Pnma", "share_of_atoms": 0.444, "formation_energy_eV_per_atom": -1.042, "structure_is_from": "the Materials Project"}], "energy_above_that_mixture_meV_per_atom": 104}, "structure": {"cell": {"a": 9.633, "b": 13.881, "c": 6.631, "beta": 120.58}, "sites": [["Ca", "8f", 0.1137, 0.1691, 0.0836], ["Ca", "8f", 0.22, 0.4393, 0.2978], ["Pt", "4e", 0, 0.0014, 0.25], ["Bi", "4e", 0, 0.6353, 0.25]], "relaxed_in": "r²SCAN", "before_relaxation": {"source": "a calculated one from the Alexandria database", "space_group": "C2/c", "cell": {"a": 9.62, "b": 13.934, "c": 6.626, "beta": 119.57}, "sites": [["Ca", "8f", 0.113, 0.1681, 0.0805], ["Ca", "8f", 0.2203, 0.437, 0.304], ["Pt", "4e", 0, 0.0011, 0.25], ["Bi", "4e", 0, 0.635, 0.25]]}}, "notes_on_the_results": {"notes": ["The values with spin–orbit coupling rest on a further run, with no atom moved. All the others leave it out. In our tests on four compounds of Pb, formation energies lay 0.12 eV per atom below measured enthalpies on average without the coupling, and 0.03 below with it. The coupling's change in the states at the Fermi level is only rough, above all near a band's edge, since its tetrahedra aren't corrected for the bands' curvature.", "No lower state came from starting with parallel or opposed spins."]}, "run_times": {"relaxation_and_ground_state": ["The learned potential PET-MAD, first guess at the structure, which DFT may not use (12 atoms): 13 s on 4 vCPUs (AMD EPYC).", "r²SCAN single point, 2 runs (12 atoms): 10 s (90 k-points, light settings) and 66 s (36 k-points, spin-polarised) on 4 vCPUs (Intel Xeon).", "r²SCAN single point, 9 runs (12 atoms): from 15 s to 75 s (both of those: 90 k-points, spin-polarised, light settings) on 16 vCPUs, summing to 5.2 min.", "r²SCAN relaxation (12 atoms, 105 k-points, 4 steps): 33 s on 16 vCPUs (Intel Xeon).", "r²SCAN single point with band energies (12 atoms, 120 k-points, bands at 188 k-points): 16 s on 16 vCPUs (AMD EPYC).", "r²SCAN single point with density of states (12 atoms, 75 k-points, 600-point k-mesh for the density of states): 16 s on 16 vCPUs (Intel Xeon).", "r²SCAN+SOC single point with density of states (12 atoms, 75 k-points, 600-point k-mesh for the density of states): 47 s on 16 vCPUs (AMD EPYC).", "Together these used 2.0 vCPU-hours."]}}